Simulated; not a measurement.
{"formula": "La2CuGeN", "space_group": "P2_1/m", "property": "electric field gradients and quadrupole couplings", "method": {"name": "r²SCAN", "program": "dft", "known_error": "In our tests on 74 crystals, 83 quadrupole couplings of various elements lay typically 10% from the measured ones, and within 25% four times in five, though small ones can be far off."}, "notes": ["The gradients are for atoms at rest. Vzz is the tensor's principal value of largest size. A coupling is the size of eQVzz/h, for the isotope's tabulated quadrupole moment Q (Stone, IAEA, INDC(NDS)-0833, 2021). A site's number counts its element's sites in the structure's order."], "caution": "Some of these results are doubtful; see the notes after them.", "structure": {"cell": {"a": 6.688, "b": 4.014, "c": 8.346, "beta": 107.59}, "sites": [["La", "2e", 0.2021, 0.25, 0.3862], ["La", "2e", 0.2143, 0.25, 0.9618], ["Cu", "2e", 0.5405, 0.25, 0.753], ["Ge", "2e", 0.6769, 0.25, 0.304], ["N", "2e", 0.8469, 0.25, 0.8354]], "relaxed_in": "r²SCAN", "starting_structure": "a calculated one from the Alexandria database"}, "values": {"sites": {"La1": {"Vzz_1e21_V_per_m2": 8.41, "asymmetry": 0.42, "isotope": "139La", "quadrupole_coupling_size_MHz": 41.9, "highest_NQR_line_MHz": 8.82}, "La2": {"Vzz_1e21_V_per_m2": -5.21, "asymmetry": 0.34, "isotope": "139La", "quadrupole_coupling_size_MHz": 26.0, "highest_NQR_line_MHz": 5.5}, "Cu": {"Vzz_1e21_V_per_m2": 10.7, "asymmetry": 0.51, "Vzz_axis": "along c", "isotope": "63Cu", "quadrupole_coupling_size_MHz": 56.9, "highest_NQR_line_MHz": 29.6}, "Ge": {"Vzz_1e21_V_per_m2": -4.72, "asymmetry": 0.84, "isotope": "73Ge", "quadrupole_coupling_size_MHz": 22.4, "highest_NQR_line_MHz": 3.51}, "N": {"Vzz_1e21_V_per_m2": 0.58, "asymmetry": 0.43, "isotope": "14N", "quadrupole_coupling_size_MHz": 0.286, "highest_NQR_line_MHz": 0.245}}}, "ground_state": {"method": "r²SCAN", "program": "dft", "energy_above_hull_meV_per_atom": 78, "magnetic_order": "none"}, "notes_on_the_results": {"notes": ["By Löwdin's projections, Cu's d orbitals hold 9.64 electrons, and dxy + dx²−y² − (dxz + dyz)/2 − dz² is −0.06, with z along the axis of Vzz. These counts move charge from anions to cations, so they compare only between sites with like neighbours, and to about 0.03 electron. A positive imbalance makes Vzz more positive, but uneven p orbitals, which aren't counted, often outweigh it.", "At La1, La2, Ge and N, a coarser mesh of k-points may change the gradient by up to a quarter, or by 0.04 × 10²¹ V/m² where it is small.", "Where the asymmetry is near 1, Vzz's sign and axis say little."]}, "run_times": {"this_property": ["r²SCAN single point with electric field gradients, 2 runs (10 atoms): 43 s (880 k-points) and 64 s (1,764 k-points) on 16 vCPUs (Intel Xeon).", "r²SCAN single point (10 atoms, 420 k-points): 27 s on 16 vCPUs (Intel Xeon).", "Together these used 36 vCPU-minutes."]}}